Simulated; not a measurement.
{"formula": "CsMnBr2Cl", "space_group": "P4/mmm", "property": "magnetic ordering temperature, exchange couplings and magnons", "method": {"name": "r²SCAN+U+rVV10 (U = 1.7 eV on Mn) fit to collinear orders' energies, with a classical Monte Carlo", "program": "The DFT code and UppASD 6.0.2", "known_error": "On oxides and fluorides with a U it was mostly too low, and came within a quarter of the measured ordering temperature for 7 of 9 in our first test but only 1 of 11 in a second, where it gave 0.1 to 2 times the measured one, and it was far too high for a ferromagnetic iodide."}, "notes": ["The couplings are from the energies of collinear orders, with the relaxed crystal held. 16 runs were made, in cells of up to 20 atoms. The k-meshes have 24 to 45 points.", "The magnons are from linear spin-wave theory without anisotropy.", "The Curie–Weiss temperature is much rougher than an ordering temperature, and can have the wrong sign where couplings compete.", "A coupling's neighbours are the number of such pairs that an atom of its first site has, on average.", "With the same couplings, quantum spins S would have mean-field and Curie–Weiss temperatures (S + 1)/S times as large as these classical ones.", "With a U the couplings and magnons may still be too strong. Classical spins order too low, which can hide that in the temperature.", "The remaining notes are on the crystal's structure and ground state.", "In our tests on five chlorides and bromides, the gap in r²SCAN with a U was up to 1.5 eV too narrow.", "r²SCAN+U+rVV10 can choose the wrong magnetic order, or give one to a crystal that really has none."], "structure": {"cell": {"a": 5.397, "c": 5.072}, "sites": [["Cs", "1a", 0, 0, 0], ["Mn", "1d", 0.5, 0.5, 0.5], ["Br", "2e", 0, 0.5, 0.5], ["Cl", "1c", 0.5, 0.5, 0]], "relaxed_in": "r²SCAN+U+rVV10 (U = 1.7 eV on Mn)", "starting_structure": "a calculated one from the Alexandria database"}, "values": {"neel_temperature_K": 72, "mean_field_temperature_K": 107, "curie_weiss_temperature_K": -145, "model_keeps_the_order": true, "magnon_bandwidth_meV": 11, "fastest_magnon_speed_km_per_s": 5.4, "mean_spins_with_what_they_induce_μB": {"Mn": 5.0}, "chief_couplings": [{"pair": "Mn–Mn", "distance_Å": 5.07, "neighbours": 2, "spins": "opposed", "J_meV": -4.83}, {"pair": "Mn–Mn", "distance_Å": 5.4, "neighbours": 4, "spins": "opposed", "J_meV": -5.73}, {"pair": "Mn–Mn", "distance_Å": 7.41, "neighbours": 8, "spins": "parallel", "J_meV": -0.4}, {"pair": "Mn–Mn", "distance_Å": 7.63, "neighbours": 4, "spins": "parallel", "J_meV": -0.43}, {"pair": "Mn–Mn", "distance_Å": 9.16, "neighbours": 8, "spins": "opposed", "J_meV": -0.01}]}, "ground_state": {"method": "r²SCAN+U+rVV10", "program": "dft", "energy_above_hull_meV_per_atom": 23, "magnetic_order": "antiferromagnetic"}, "notes_on_the_results": {"notes": ["They are fitted to E = −Σ J e·e over pairs of unit vectors, so a positive J favours parallel spins. There are 5 couplings, out to 9.2 Å, which take in those of longer bonds. The fit misses the energies by 0.04 meV per spin, where those energies span 33 meV per spin.", "All of one atom's couplings add up to: Mn +27.8 meV. In such a sum each counts as positive where it favours this order. In the model, parallel spins lie 33 meV per spin above this order, with the structure held.", "In the model this order is stable against every small turn, so no spiral, canting or other order lies lower."]}, "run_times": {"this_property": ["r²SCAN+U+rVV10 single point, 12 runs (spin-polarised): from 8 s (10 atoms, 45 k-points) to 21 s (20 atoms, 3×3×3 k-mesh) on 4 vCPUs (Intel Xeon), summing to 2.8 min.", "r²SCAN+U+rVV10 single point, 4 runs (20 atoms, 24 k-points, spin-polarised): 7 to 16 s each on 16 vCPUs (Intel Xeon), summing to 45 s.", "UppASD, classical Heisenberg Monte Carlo temperature scan with the model's ground state and spin waves (2 spins and 26 couplings per cell, supercells of some thousands of spins): 26 s on 16 vCPUs (AMD EPYC).", "Together these used 30 vCPU-minutes."]}}